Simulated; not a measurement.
{"formula": "Ca2ZnWN4", "space_group": "Pmn2_1", "property": "Seebeck coefficient against doping and temperature", "of": {"carriers": "electrons"}, "method": {"name": "Boltzmann equation at a constant relaxation time, on r²SCAN's bands with spin–orbit coupling", "program": "The DFT code and BoltzTraP2 26.3.1", "known_error": "In our only tests with gaps over 1 eV in r²SCAN, on three oxides and TiCoSb, whose gaps reach 2.2 eV, it fell short of all 14 measured coefficients, typically by a third."}, "notes": ["BoltzTraP2 interpolated the bands from 171 k-points that symmetry leaves distinct, and misses further points near the edges by about 1 meV.", "Each mass is that of one parabolic band with as many electrons and the same conductivity or Seebeck coefficient.", "The values without an axis are for grains of all orientations side by side.", "While one sign of carrier conducts, the coefficient depends on how the relaxation time changes with energy, and not on its length. The second set of values has scattering in proportion to the density of states, which in doped crystals missed measurements by more, nearly always falling short, and sometimes had the wrong sign.", "The highest power factor is sought among the dopings of 10¹⁷ to 10²¹ per cm³ that give the coefficient the carriers' own sign, and leave the Fermi level within 0.5 eV of the gap.", "Doping only moves the Fermi level in the static crystal's bands, which is crude at 10²¹ per cm³. Phonon drag and polarons are left out, and whether the crystal can be so doped or so heated isn't calculated.", "The remaining notes are on the crystal's structure and ground state.", "The gap in r²SCAN is typically 20 to 30% too narrow, by our tests."], "caution": "The crystal's structure or ground state is in some doubt; see the notes after the results.", "values": {"net_doping_per_cm3": [1e+18, 1e+19, 1e+20, 1e+21], "seebeck_coefficient_microvolt_per_K": {"300 K": [-618, -419, -223, -52], "600 K": [-682, -484, -285, -96], "900 K": [-718, -520, -321, -127]}, "seebeck_coefficient_with_scattering_by_density_of_states_microvolt_per_K": {"300 K": [-600, -402, -212, -36], "600 K": [-664, -466, -268, -73], "900 K": [-695, -496, -298, -101]}, "seebeck_coefficient_by_axis_microvolt_per_K": {"a": {"300 K": [-629, -431, -233, -62], "600 K": [-698, -500, -301, -115], "900 K": [-739, -541, -342, -148]}, "b": {"300 K": [-622, -424, -227, -44], "600 K": [-678, -479, -280, -74], "900 K": [-702, -504, -304, -99]}, "c": {"300 K": [-609, -410, -214, -48], "600 K": [-672, -474, -276, -89], "900 K": [-708, -510, -312, -119]}}, "conductivity_over_relaxation_time_1e18_per_ohm_m_s": {"300 K": [0.014, 0.14, 1.5, 18], "600 K": [0.016, 0.16, 1.6, 18], "900 K": [0.017, 0.17, 1.7, 17]}, "conductivity_over_relaxation_time_by_axis_1e18_per_ohm_m_s": {"a": {"300 K": [0.013, 0.13, 1.4, 19], "600 K": [0.016, 0.16, 1.6, 20], "900 K": [0.018, 0.18, 1.8, 21]}, "b": {"300 K": [0.0098, 0.098, 1.0, 13], "600 K": [0.011, 0.11, 1.1, 11], "900 K": [0.011, 0.11, 1.1, 10]}, "c": {"300 K": [0.021, 0.21, 2.1, 23], "600 K": [0.021, 0.22, 2.2, 22], "900 K": [0.021, 0.21, 2.1, 21]}}, "fermi_level_above_the_conduction_band_bottom_eV": {"300 K": [-0.12, -0.06, 0.01, 0.17], "600 K": [-0.29, -0.17, -0.04, 0.17], "900 K": [-0.47, -0.29, -0.1, 0.15]}, "conductivity_mass_in_electron_masses": {"300 K": [2.0, 1.9, 1.9, 1.5], "600 K": [1.7, 1.7, 1.7, 1.6], "900 K": [1.7, 1.7, 1.7, 1.6]}, "seebeck_mass_in_electron_masses": {"300 K": [2.6, 2.6, 2.5, 1.8], "600 K": [2.2, 2.2, 2.1, 1.7], "900 K": [1.9, 1.9, 1.9, 1.6]}, "highest_power_factor_over_relaxation_time_1e10_W_per_m_K2_s": {"300 K": 8.5, "600 K": 19, "900 K": 29}, "doping_at_that_power_factor_per_cm3": {"300 K": 2e+20, "600 K": 4e+20, "900 K": 6e+20}, "seebeck_coefficient_at_that_power_factor_microvolt_per_K": {"300 K": -149, "600 K": -158, "900 K": -164}, "gap_of_these_bands_eV": 2.64}, "structure": {"cell": {"a": 6.98, "b": 6.327, "c": 5.475}, "sites": [["Ca", "4b", 0.2477, 0.1827, 0], ["Zn", "2a", 0, 0.3376, 0.4849], ["W", "2a", 0, 0.6608, 0.9805], ["N", "2a", 0, 0.3963, 0.1231], ["N", "2a", 0, 0.6231, 0.6468], ["N", "4b", 0.2292, 0.8104, 0.0544]], "relaxed_in": "r²SCAN", "starting_structure": "a calculated one from the Alexandria database"}, "ground_state": {"method": "r²SCAN", "program": "dft", "energy_above_hull_meV_per_atom": 58, "magnetic_order": "none"}, "notes_on_the_results": {"notes": ["The bands have a gap of 2.64 eV, against a gap of 2.65 eV without spin–orbit coupling.", "Within 0.3 eV of their bottom, the conduction bands have minima at Γ (one valley).", "The remaining notes are on the crystal's structure and ground state.", "The crystal lies 58 meV per atom above another structure of this formula, one from our own calculations in space group P2_1/m."]}, "run_times": {"this_property": ["r²SCAN+SOC single point with band energies, 3 runs (16 atoms, 48 k-points): from 14 s (bands at 4 k-points) to 2.2 min (bands at 168 k-points) on 16 vCPUs (Intel Xeon), summing to 3.2 min.", "BoltzTraP2, band interpolation and Boltzmann transport (16 atoms, 24 bands, 171 irreducible k-points): 7 s on 4 vCPUs (AMD EPYC).", "BoltzTraP2, band interpolation and search for valleys (16 atoms, 24 bands, 171 irreducible k-points): 3 s on 4 vCPUs (AMD EPYC).", "Together these used 52 vCPU-minutes."]}}